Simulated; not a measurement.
{"formula": "Sc4Ir2Al", "space_group": "R-3m", "property": "orbital make-up of the electronic states", "method": {"name": "r²SCAN, with Löwdin's projections of the states", "program": "our DFT code", "known_error": "In our tests on 61 crystals, our DFT code and VASP agreed within 0.05 eV on a centre and 1 point on a share nine times in ten, but another choice of orbitals often changes a share by 10 to 60% of itself, and typically moves a centre by 0.1 eV, or by 0.3 for an early metal's d and 0.7 for a metal's p."}, "notes": ["Our DFT code projects the states on free atoms' orbitals, made orthogonal by Löwdin's method, and our own script averages over energy, so counts and shares are approximate.", "A shell's centre is the mean energy of the middle 80% of its filled states, over all its element's atoms, and its marks are the means around their 10% and 90% points. Its count includes its share of the bonds, so a formally empty shell has one too.", "Energies are from the Fermi level, and states are counted down to −12 eV, or −17 for Sc 3d and Al 3p. A shell may have gaps between its marks, so its centre is a mean and needn't be a level. Weight in a distant band can pull a mark far out, and the centre too.", "Densities of states are of both spins, and are converged to about 5%, except beside narrow peaks and in dips. Those at the Fermi level are averaged over about 0.1 eV, so beside a steep edge they take in its tail.", "The rest of the states lies in shells that aren't named, such as most elements' outer s, or in no orbital, as between the atoms. Most metals' empty p shells aren't projected on, so their neighbours' counts and shares take in part of that weight.", "The d shell of Sc is wide enough to take in part of the neighbours' states, so its weight in the filled states and at the Fermi level can be too high.", "These states are calculated without spin–orbit coupling, which would split Ir 5d."], "structure": {"cell": {"a": 4.611, "c": 21.923}, "sites": [["Sc", "6c", 0, 0, 0.1313], ["Sc", "6c", 0, 0, 0.384], ["Ir", "6c", 0, 0, 0.2547], ["Al", "3a", 0, 0, 0]], "relaxed_in": "r²SCAN", "starting_structure": "a calculated one from the Alexandria database"}, "values": {"filled_shells": {"Sc 3d": {"electrons_per_atom": 1.8, "centre_eV": -2.11, "lower_mark_eV": -4.1, "upper_mark_eV": -0.3}, "Ir 5d": {"electrons_per_atom": 8.1, "centre_eV": -2.88, "lower_mark_eV": -3.6, "upper_mark_eV": -2.0}, "Al 3p": {"electrons_per_atom": 2.7, "centre_eV": -2.47, "lower_mark_eV": -5.0, "upper_mark_eV": -0.3}}, "states_at_the_fermi_level_per_eV_per_atom": 0.53, "mean_states_per_eV_per_atom_in_ranges_from_the_fermi_level": {"−1.5 to 0 eV": 0.53, "−0.3 to 0 eV": 0.61, "0 to 0.3 eV": 0.46, "0 to 1.5 eV": 0.71}, "shares_at_the_fermi_level_percent": {"Sc 3d": 60, "Al 3p": 13, "Ir 5d": 8, "the rest": 20}, "states_at_the_fermi_level_per_eV_per_atom_of_its_element": {"Sc 3d": 0.55, "Ir 5d": 0.15, "Al 3p": 0.47}}, "ground_state": {"method": "r²SCAN", "program": "our DFT code", "energy_above_hull_meV_per_atom": 48, "magnetic_order": "none"}, "notes_on_the_results": {"notes": ["Within 1.5 eV of the Fermi level the density of states, per eV and atom and averaged over about 0.1 eV, is highest (1.36) at +1.15 eV. Within 1.5 eV of the Fermi level it is lowest (0.16) at −1.15 eV."]}, "run_times": {"this_property": ["Our DFT code, r²SCAN single point with density of states (7 atoms, 9×9×9 k-mesh, 17×17×17 k-mesh for the density of states): 18 s on 16 vCPUs (AMD EPYC)."]}}